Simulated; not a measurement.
{"formula": "Ba2CuAu3Bi4", "space_group": "P-4m2", "property": "plasma frequency and Fermi velocity", "method": {"name": "r²SCAN+rVV10", "program": "The DFT code and BoltzTraP2 26.3.1", "known_error": "In our tests on 28 metals, its plasma frequencies missed the measured ones by 13% in the median and were mostly too high, most of all in the magnets Fe and FeSn, at 1.7 and 2.6 times the measured."}, "notes": ["BoltzTraP2 interpolated the bands from 1176 irreducible k-points. The sums over the Fermi surface are at 300 K, without spin–orbit coupling. The plasma frequency is Drude's, unscreened. All electrons are taken to have one mean free path λ, which isn't calculated. Correlations that make electrons heavier are left out."], "values": {"plasma_frequency_eV": 3.92, "rms_fermi_velocity_1e5_m_per_s": 6.77, "resistivity_times_mean_free_path_1e-16_ohm_m2": 23.5, "lowest_plasma_frequency_eV": 1.9, "highest_plasma_frequency_eV": 4.61, "resistivity_times_mean_free_path_along_best_axis_1e-16_ohm_m2": 17.4, "resistivity_times_mean_free_path_along_worst_axis_1e-16_ohm_m2": 78.8}, "structure": {"cell": {"a": 4.915, "c": 11.524}, "sites": [["Ba", "2g", 0, 0.5, 0.2365], ["Cu", "1a", 0, 0, 0], ["Au", "1b", 0.5, 0.5, 0], ["Au", "2g", 0, 0.5, 0.6384], ["Bi", "1c", 0.5, 0.5, 0.5], ["Bi", "1d", 0, 0, 0.5], ["Bi", "2g", 0, 0.5, 0.8789]], "relaxed_in": "r²SCAN+rVV10", "starting_structure": "a calculated one from the Alexandria database"}, "ground_state": {"method": "r²SCAN+rVV10", "program": "dft", "energy_above_hull_meV_per_atom": 54, "magnetic_order": "none"}, "notes_on_the_results": {"notes": ["The plasma frequency is 4.61 eV in the ab plane and 1.90 along c, with a root mean square of 3.92. On their own k-mesh, these sums have 0.36 states per eV and atom at the Fermi level.", "The resistivity times λ is 17.4 × 10⁻¹⁶ Ω m² in the ab plane and 78.8 along c, with a harmonic mean of 23.5."]}, "run_times": {"this_property": ["r²SCAN+rVV10 single point with band energies, 9 runs (10 atoms, 192 k-points): from 13 s (bands at 40 k-points) to 82 s (bands at 1,176 k-points) on 16 vCPUs (AMD EPYC), summing to 6.6 min.", "BoltzTraP2, band interpolation and Boltzmann transport, 5 runs (10 atoms, 5 bands): from 4 s (40 irreducible k-points) to 10 s (1,176 irreducible k-points) on 4 vCPUs (Intel Xeon), summing to 27 s.", "Together these used 1.8 vCPU-hours."]}}